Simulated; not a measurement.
{"formula": "(H3O)K(HSO4)2", "space_group": "P2_1/c", "property": "refractive index and optical absorption", "method": {"name": "r²SCAN by independent particles, moved to HSE06's gap, without excitons, local fields, phonons or spin–orbit coupling", "program": "dft", "known_error": "In our tests on 54 crystals with direct gaps over 1.2 eV, it missed the refractive index measured below the gap by 3% on average, while Abbe numbers were about a quarter too high, and absorption near the edge was often only half the measured."}, "notes": ["The onsets share the error of HSE06's gap. In our tests on 19 crystals other than halides to which it gave over 6 eV, HSE06 missed the measured gap, mostly an edge of absorption, by 0.65 eV on average, and was usually too narrow.", "The remaining notes are on the crystal's structure and ground state.", "The gap in r²SCAN is typically 20 to 30% too narrow, by our tests."], "values": {"refractive_index_at_long_wavelengths": 1.5, "electronic_permittivity": 2.24, "refractive_index_at_589_nm": 1.51, "refractive_index_at_589_nm_by_polarisation": {"at 27° from a": 1.47, "along b": 1.51, "at 43° from c": 1.54}, "birefringence_at_long_wavelengths": 0.065, "birefringence_at_589_nm": 0.067, "abbe_number": 88, "onset_of_direct_absorption_at_1_per_μm_eV": 8.87, "onset_above_band_gap_eV": 1.33, "onset_of_direct_absorption_at_10_per_μm_eV": 9.75, "direct_absorption_at_589_nm_per_μm": 0, "efficiency_of_an_ideal_solar_cell_0.5_μm_thick_by_direct_absorption_percent": 0.0}, "structure": {"cell": {"a": 7.213, "b": 13.502, "c": 8.48, "beta": 105.89}, "sites": [["K", "4e", 0.0942, 0.0291, 0.2756], ["H", "4e", 0.1633, 0.7271, 0.9678], ["H", "4e", 0.2998, 0.2234, 0.5498], ["H", "4e", 0.3751, 0.5707, 0.485], ["H", "4e", 0.4426, 0.2073, 0.2017], ["H", "4e", 0.4524, 0.1692, 0.715], ["S", "4e", 0.0155, 0.7027, 0.622], ["S", "4e", 0.4011, 0.5263, 0.2461], ["O", "4e", 0.0537, 0.1187, 0.9839], ["O", "4e", 0.0848, 0.6746, 0.7939], ["O", "4e", 0.1282, 0.2167, 0.405], ["O", "4e", 0.1993, 0.746, 0.5824], ["O", "4e", 0.2488, 0.5057, 0.1003], ["O", "4e", 0.2951, 0.5716, 0.3681], ["O", "4e", 0.4287, 0.2279, 0.6405], ["O", "4e", 0.4564, 0.0986, 0.274], ["O", "4e", 0.5013, 0.5654, 0.6763]], "relaxed_in": "r²SCAN", "starting_structure": "a calculated one from the Materials Project"}, "ground_state": {"method": "r²SCAN", "program": "dft", "energy_above_hull_meV_per_atom": 0, "magnetic_order": "none"}, "notes_on_the_results": {"notes": ["Every transition is moved up by 1.19 eV, which makes the least direct gap 7.54 eV, as in HSE06. That is also its band gap.", "The transition across r²SCAN's least direct gap, at Γ, is forbidden or nearly so: its Kane energy 2|p|²/m is under 0.01 eV. The first transition at that point whose mean Kane energy is 1 eV or more lies 1.90 eV higher.", "Direct absorption that is under 1 per μm, but can still matter in a thick piece, begins at the least direct gap of 7.54 eV.", "Some polarisation reaches 1 per μm at 8.73 eV, and at 8.99 eV all of them do, a spread of 0.26 eV. The first polarisation lies along b and the last at 7° from a, 90° apart.", "Up to 15 eV, the mean ε₂, smoothed by 0.1 eV, has peaks of 2.9 at 11.3 eV and 2.0 at 14.1 eV."]}, "run_times": {"this_property": ["HSE06 single point with band energies (68 atoms, 8 k-points, bands at 4 k-points): 31 s on 32 vCPUs (AMD EPYC).", "r²SCAN single point with independent-particle optics (68 atoms, 24 k-points, 352 bands, k·p interpolation between the k-points): 62 s on 16 vCPUs (AMD EPYC).", "r²SCAN single point with independent-particle optics (68 atoms, 24 k-points, 1 k-point for the optics, 127 empty bands): 33 s on 16 vCPUs (AMD EPYC).", "Together these used 42 vCPU-minutes."]}}